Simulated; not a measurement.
{"subject": "Diffusion of one Co adatom on bare tetragonal W₂N(001), of the β-Mo₂N type", "series": ["Adatoms on bare tetragonal W₂N(001), of the β-Mo₂N type, in which the adatom changes", "Co adatoms on bare faces of compounds and semiconductors, in which the substrate changes"], "substrate": "The cell has W₆₄N₃₂ and one adatom, in 12.10 × 12.10 Å at 90°, and is 21.8 Å high. The slab was cut from the bulk crystal, with 4 atomic layers. The lowest 2 are held at the bulk's places. The best arrangements from annealing with the learned potential PET-MAD-S were at most 0.01 eV lower in DFT. Its lattice constants are r²SCAN+rVV10's. This ordered crystal is a model of the cubic phase, whose N atoms are disordered. So a structure in which the slab's atoms have moved far can count some of that gain as binding. The clean slab was relaxed in each semilocal method, also from one random shake, which found nothing lower by over 0.02 eV.", "method": {"rev-vdW-DF2": "Plane-wave PAW in the DFT code, with a cutoff of 510 eV (the middle of a smooth one), 3 × 3 k-points centred on Γ, Gaussian smearing of 0.15 eV extrapolated to zero, and a dipole correction. Spin is collinear, with a free moment. Each site and saddle is converged to 0.03 eV/Å on DFT's own forces, and each saddle's DFT curvature along its path is negative or nearly zero, unless a doubt says otherwise. Forces had an SCF tolerance of 1e-6 eV an atom, which is looser than the default. Each energy had the default, and the program's search for lower electronic states. In a magnetic slab that search keeps the order of the slab's moments.", "r²SCAN+rVV10": "Converged in the same way in the same cell, with a cutoff of 510 eV. Its points began at rev-vdW-DF2's, and it had no search of its own for other sites or paths.", "RPBE": "Converged in the same way in the same cell, with a cutoff of 510 eV. Its points began at rev-vdW-DF2's, and it had no search of its own for other sites or paths.", "search": "The learned potential PET-OMat-S v1.0.0, corrected to this case's 43 rev-vdW-DF2 points, proposed the structures. From 9 unlike places it found 1 site and traced 4 paths between sites. Exchange with the surface's atoms isn't covered. Every energy here is DFT's, but which sites a saddle joins, and the stability of each point in other directions, rest on that corrected potential.", "left_out": "The energies have no zero-point or thermal part, and no spin–orbit coupling. The cell is neutral, and the surface has no defects but those named."}, "known_errors": ["Against 87 measured barriers on flat faces, mostly of metals, r²SCAN+rVV10's median error is 26% (0.08 eV), more often too high than too low, which misses our mark of 20%. Between cases that share an adatom or a substrate and differ by over 0.1 eV, it has the right order in 169 of 186 pairs, with a mean error of 47% of the mean difference. The measurements have errors too, and those of different laboratories sometimes differ severalfold. Only 9 of them aren't on metals (Ge(001), Si(001), TiO2(110), graphene), and there the median error is 31% (0.09 eV), or 26% in PBEsol.", "Against 26 measured adsorption energies of metal atoms, nearly all on metals, r²SCAN+rVV10's median error is 26% (0.53 eV; always guessing the measured median gives 15%), and it binds too strongly in 21. That misses our mark of 10%.", "A harder search from other starts, begun on another potential, was made for 19 random cases of this sort (4 slower ones, on the less symmetric faces above all, had not ended, and may do worse). It changed 1 of 18 barriers by over 0.03 eV (+0.12 eV), and 3 more had a value in only one of the searches. Rearranged structures are only met by chance, and it met one over 0.1 eV below the usual search's lowest in 4 of those cases. In one its lowest site was 0.1 eV (3%) lower.", "Thicker or wider slabs of this sort weren't tried with an adatom."], "meanings": "An adsorption energy is from the clean slab and the free atom, and is negative where the atom binds. A barrier for hopping is the highest saddle on the lowest route that was found from the adatom's lowest site to a copy of it, less that site's energy. A structure counts as rearranged, and not as a site, if an atom of the slab has left its place, or if the adatom lies over 2 Å below where it would touch the slab from above (by covalent radii).", "doubts": ["Some of these results are doubtful; see the notes after them."], "energies_eV": {"barrier for hopping, in the easiest direction": {"rev-vdW-DF2": 1.071, "r²SCAN+rVV10": 0.918, "RPBE": 0.936}, "adsorption energy": {"rev-vdW-DF2": -4.502, "r²SCAN+rVV10": -4.175, "RPBE": -3.621}, "adsorption energy in the rearranged structure": {"rev-vdW-DF2": -5.181}}, "agreement_between_methods": ["The barrier for hopping spans 0.153 eV among these 3 methods, or 16% of their mean size.", "The adsorption energy spans 0.881 eV among these 3 methods, or 21% of their mean size.", "They agree on the sign of each energy that more than one of them gives."], "rates_per_second": {"about": "At 25, 100, 250 and 400 °C, for crossing one copy of that saddle from the site that its barrier counts from, by transition-state theory with no tunnelling or recrossing. Every method takes rev-vdW-DF2's prefactors, which treat the adatom alone, on a held slab, as a quantum harmonic oscillator. The prefactors haven't been checked against measurements, and an error of 0.1 eV in a barrier changes a rate 49-fold at 25 °C and 5.6-fold at 400 °C.", "hopping, in the easiest direction": {"prefactor": "3.5e12, 3.5e12, 3.5e12, 3.5e12 (from vibrations of 3.7, 4.6 and 4.6 THz at the site, and 3.9 and 5.7 THz across the saddle)", "rev-vdW-DF2": "2.8e-6, 1.2e-2, 1.7e2, 3.4e4", "r²SCAN+rVV10": "1.1e-3, 1.4e0, 5.0e3, 4.7e5", "RPBE": "5.3e-4, 8.1e-1, 3.4e3, 3.5e5", "fastest_over_slowest": "3.9e2, 1.2e2, 30, 14"}}, "routes_in_rev-vdW-DF2": {"barrier for hopping, in the easiest direction": "Routes of this height span the whole plane. On the corrected potential one of them has 1 move, of 4.3 Å, and advances by (3.0, -3.0) Å."}, "sites_and_saddles_in_rev-vdW-DF2": {"lowest site": {"nearest_neighbours_A": "1 W at 2.47, 1 W at 2.48, 1 W at 2.50, 1 W at 2.51", "height_over_the_clean_slab's_outermost_atom_A": 0.99, "most_displaced_atom_of_the_slab": "N, by 0.07 Å", "adatom's_Bader_charge_e": -0.38, "adatom's_Hirshfeld_moment_muB": 1.29, "cell's_moment_muB": 1.32, "change_in_the_work_function_eV": 0.09, "atoms_around_the_adatom_A": "Co 0.00 0.00 0.00; W 1.52 -1.53 -1.22; W -1.52 1.53 -1.22; W -1.53 -1.52 -1.28; W 1.52 1.52 -1.28; W 0.00 0.00 -2.99; N 0.00 -3.07 -1.04; N 3.06 -0.01 -1.04; N -0.01 3.07 -1.04; N -3.07 0.01 -1.04; N 1.51 -1.51 -3.28; N -1.51 1.51 -3.28"}, "saddle of the hop": {"energy_over_the_lowest_site_eV": 1.071, "nearest_neighbours_A": "1 N at 2.31, 1 W at 2.34, 1 W at 2.39", "height_over_the_clean_slab's_outermost_atom_A": 1.54, "most_displaced_atom_of_the_slab": "W, by 0.12 Å", "adatom's_Bader_charge_e": -0.14, "adatom's_Hirshfeld_moment_muB": 1.35, "cell's_moment_muB": 1.35, "change_in_the_work_function_eV": -0.02, "adatom's_rough_share_of_the_motion_along_the_path": 0.87, "atoms_around_the_adatom_A": "Co 0.00 0.00 0.00; N 0.11 -1.65 -1.61; W -1.40 -0.03 -1.87; W 1.63 0.05 -1.75; N -2.95 1.46 -1.58; W -1.40 2.94 -1.80; N 3.15 1.48 -1.54; W 1.59 2.97 -1.89; W 0.12 1.47 -3.57; W -1.46 -3.12 -1.80; W 1.60 -3.09 -1.89; W 0.08 -1.58 -3.78; N 1.60 -0.07 -3.82"}, "rearranged structure": {"energy_over_the_lowest_site_eV": -0.679, "nearest_neighbours_A": "1 N at 1.83, 1 W at 2.30, 1 W at 2.35, 1 W at 2.64, 1 W at 2.67", "height_over_the_clean_slab's_outermost_atom_A": 0.64, "most_displaced_atom_of_the_slab": "N, by 1.78 Å, with its neighbours 1 Co at 1.83, 1 W at 1.94, 1 W at 1.97 Å", "adatom's_Bader_charge_e": -0.31, "adatom's_Hirshfeld_moment_muB": 0.0, "change_in_the_work_function_eV": 0.14, "atoms_around_the_adatom_A": "Co 0.00 0.00 0.00; N 0.02 -1.79 0.37; W -1.58 1.30 -1.06; W 1.68 1.38 -0.89; W 1.48 -1.98 -0.91; W -1.52 -2.04 -0.83; W -0.02 -0.33 -2.74; N 1.50 1.17 -2.92; N -1.51 -1.83 -2.91; W 0.02 2.71 -2.68; W 3.03 -0.29 -2.64; W -3.04 -0.37 -2.63; N -3.08 2.77 -0.64"}}, "clean_surface": {"work_function_eV": {"rev-vdW-DF2": 4.22, "r²SCAN+rVV10": 3.87, "RPBE": 3.7}, "top_layer's_d_band_centre_from_the_Fermi_level_eV": {"rev-vdW-DF2": {"W": -0.22}}, "largest_Hirshfeld_moment_of_an_atom_muB": {"rev-vdW-DF2": 0.0, "r²SCAN+rVV10": 0.42, "RPBE": 0.0}}, "free_atom": {"moment_muB": {"rev-vdW-DF2": 3.0, "r²SCAN+rVV10": 3.0, "RPBE": 3.0}}, "notes_on_the_results": {"doubts": ["In r²SCAN+rVV10 another search's lowest site relaxed into a rearranged structure, 0.87 eV under its own. So its barriers are those of a metastable adatom.", "In RPBE another search's lowest site relaxed into a rearranged structure, 0.79 eV under its own. So its barriers are those of a metastable adatom.", "The search met a structure in which the atom has gone beneath the surface, or displaced or reacted with its atoms, and which is 0.68 eV lower in rev-vdW-DF2. So any barriers are those of a metastable adatom, and the barrier to that structure, which wasn't calculated, may be lower.", "The clean slab is magnetic in r²SCAN+rVV10 (up to 0.42 μB on an atom), but not in rev-vdW-DF2 and RPBE. That magnetism may be an error of the functional, which its values then carry."]}, "run_times": ["r²SCAN+rVV10 relaxation of a clean slab (96 atoms): 4,241 s on 16 vCPUs (AMD EPYC).", "rev-vdW-DF2 relaxation of a clean slab, 2 runs (96 atoms): 83 to 609 s each on 16 vCPUs (AMD EPYC).", "search for sites and paths on the learned potential PET-OMat-S v1.0.0 (97 atoms): 173 s on 8 vCPUs (AMD EPYC).", "rev-vdW-DF2 single points that steer the search in the DFT code, 7 runs (97 atoms): 238 to 662 s each on 16 vCPUs (AMD EPYC, AMD EPYC 9755, AMD EPYC 9R45, Intel Xeon).", "search for sites and paths on the learned potential PET-OMat-S v1.0.0, corrected to the DFT points so far, 6 runs (97 atoms): 146 to 489 s each on 8 vCPUs (AMD EPYC, Intel Xeon).", "rev-vdW-DF2 points that settle a minimum, and its search for lower states, in the DFT code, 5 runs (97 atoms): 913 to 2,131 s each on 16 vCPUs (Intel Xeon, Intel Xeon 6975P-C, Intel Xeon Platinum 8375C).", "rev-vdW-DF2 points that settle a saddle, and its search for lower states, in the DFT code (97 atoms): 984 s on 16 vCPUs (Intel Xeon).", "rev-vdW-DF2 single point of a clean slab, with the search for lower states, in the DFT code (96 atoms): 494 s on 16 vCPUs (AMD EPYC).", "rev-vdW-DF2 states of a free atom in the DFT code (1 atoms): 67 s on 8 vCPUs (AMD EPYC).", "rev-vdW-DF2 single points for the adatom's vibrations in the DFT code, 2 runs (97 atoms): 726 to 2,184 s each on 16 vCPUs (Intel Xeon).", "r²SCAN+rVV10 single point of a clean slab, with the search for lower states, in the DFT code (96 atoms): 2,862 s on 16 vCPUs (AMD EPYC).", "r²SCAN+rVV10 states of a free atom in the DFT code (1 atoms): 152 s on 8 vCPUs (AMD EPYC).", "r²SCAN+rVV10 points that settle a minimum, and its search for lower states, in the DFT code (97 atoms): 2,153 s on 32 vCPUs (AMD EPYC 9755).", "r²SCAN+rVV10 points that settle a saddle, and its search for lower states, in the DFT code (97 atoms): 1,740 s on 32 vCPUs (AMD EPYC).", "RPBE relaxation of a clean slab, 2 runs (96 atoms): 103 to 472 s each on 16 vCPUs (AMD EPYC).", "RPBE single point of a clean slab, with the search for lower states, in the DFT code (96 atoms): 574 s on 16 vCPUs (AMD EPYC).", "RPBE states of a free atom in the DFT code (1 atoms): 26 s on 8 vCPUs (AMD EPYC).", "RPBE points that settle a minimum, and its search for lower states, in the DFT code (97 atoms): 2,818 s on 16 vCPUs (AMD EPYC 9755).", "RPBE points that settle a saddle, and its search for lower states, in the DFT code (97 atoms): 1,529 s on 16 vCPUs (AMD EPYC).", "r²SCAN+rVV10 points that settle a minimum, and its search for lower states, in the DFT code (97 atoms): 120 s on one H100.", "RPBE points that settle a minimum, and its search for lower states, in the DFT code (97 atoms): 81 s on one H100."]}